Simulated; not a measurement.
{"what": "One Ar atom of 50 eV hits bare Mo(110), at 55° from the normal, as an ion from a plasma would", "aimed_at": "point 2 of an evenly scattered sequence, travelling at 36° from the x axis", "series": "Other records change one of the energy, the projectile, the angle, the aim and the surface.", "method": "Born–Oppenheimer dynamics on r²SCAN forces from plane-wave PAW DFT in VASP, at a cutoff of 400 eV, with the PAW files Mo_sv_GW and Ar_GW, the Γ point, Gaussian smearing of 0.2 eV and no dipole correction. Our script moved the atoms by velocity Verlet, with a varying time step. The slab was relaxed in r²SCAN, to forces of 0.03 eV/Å, and starts at rest, with no thermal or zero-point motion. The Ar arrives as a neutral atom with 50 eV far from the surface, and stands for an ion that has been neutralised on its way in. The atoms at the slab's back are on weak springs, with friction and a mass of at least 16 daltons, so that they take up the shock as a deep solid would. Atoms over 5.4 Å to the side of the first contact have a weaker friction, which takes up what would have spread sideways, unless the projectile has touched them or they're off their sites. Spin-polarised states are tried as atoms come loose, but only for H and for those with two or more unpaired electrons when free, and not always for fast ones, which can be taken out from 1 Å beyond a bond's length. If a trial's state is lower, and the atom or group that gains the moment is loose, that gets the difference back as motion, having been pulled back by too high a state. Otherwise the difference is lost. Whatever comes clear of the slab is taken out of the cell, and its energy is corrected for the rest of its way by calculating it and the slab apart. The run ends 60 fs after the last atom had 1 eV or was on its way out, or at a limit of time or steps. It goes on for up to 510 fs after the hardest collision while a halogen, or a projectile heavier than He, is driven in and most of the energy is potential, since it may then rebound. If a bond has changed, an atom other than H is over 2 Å from its place, or the slab has gained or lost an atom, it's then relaxed with its back held, which is a sudden quench.", "surface": "The slab was cut from the bulk crystal, with 5 atomic layers. The lowest 2 are held at the bulk's places. For this impact it was repeated sideways, to 2.17 times the area. The cell is Mo₁₃₀, over 182 Å², and 8.8 Å thick. Here only 26 atoms count as its back, and the rest are free.", "known_errors": "This is one trajectory, and no yield or mean. The first collision changes smoothly with the aim and the energy, but what leaves and what damage stays can change wholly with a shift of a few tenths of an Å, as a real surface's vibrations would bring. The surface is undamaged, where one under a plasma is soon disordered. The electrons stay in their ground state, so an ion's neutralisation energy and any heating of the electrons are left out. The usual cells' sizes and frictions were tested with the learned potential NEP89 and a ZBL repulsion, on 780 impacts of Ar at 25 to 75 eV on 13 surfaces, against cells of about 800 to 1,500 atoms, which for the amorphous ones were wider but no deeper. The projectile's fate was the same in 97%, and the energy that it kept differed by a mean 0.4% of the impact's. Where either cell lost an atom off its top, both lost as many in about 70%. The counts of broken bonds differed by 28% of their mean. In r²SCAN this method passed our check against measured scattering and trapping of noble gases on Pt and W, which doesn't test damage or sputtering. For Xe of 4 to 14 eV on Pt(111), the 89 of 96 trajectories that left at the measured angles lost a mean 47% of their energy, against 53% measured at 800 K (Rettner, Barker and Bethune, Phys. Rev. Lett. 67, 2183 (1991), read off a later replot). Their mean error was 11% of the loss, and 34% of its larger changes, of which 94% had the right sign. That met the mark that we had set beforehand. Of He atoms of 8, 15 and 25 eV on W(100), in a narrower cell of 64 atoms with the c(2×2) reconstruction, 0 of 32, 4 of 32, 9 of 32 weren't reflected, which a thin slab and a short run overstate, against 1%, 6%, 20% measured (van Gorkum and Kornelsen, Radiat. Eff. 52, 25 (1980)). That met the mark that we had set beforehand.", "depths": "Depths count down from the host's top, which is the highest atom of its own elements in the slab at rest, outside any loose molecule, and are negative above that. Bonds are judged by distance.", "first_atoms_near_the_line_of_flight_in_r²SCAN": [{"atom": "Mo", "depth_Å": 0.0, "off_the_line_by_Å": 1.26, "bonded_to": "10 Mo", "its_shortest_bond_Å": 2.64, "Bader_charge_e": -0.06}, {"atom": "Mo", "depth_Å": 0.0, "off_the_line_by_Å": 1.0, "bonded_to": "10 Mo", "its_shortest_bond_Å": 2.64, "Bader_charge_e": -0.06}, {"atom": "Mo", "depth_Å": 0.0, "off_the_line_by_Å": 1.78, "bonded_to": "10 Mo", "its_shortest_bond_Å": 2.64, "Bader_charge_e": -0.06}, {"atom": "Mo", "depth_Å": 2.12, "off_the_line_by_Å": 0.87, "bonded_to": "14 Mo", "its_shortest_bond_Å": 2.64, "Bader_charge_e": 0.06}], "outcome_in_r²SCAN": "The Ar is reflected, and keeps 30.14 eV (60.3% of its energy). Nothing else leaves within 313 fs. No bond is left broken or new.", "the_trajectory_in_r²SCAN": {"fs": 313, "steps": 124, "the_projectile's_greatest_depth_Å": -1.1, "its_closest_approaches_Å": {"Mo": 1.53}, "what_came_clear": [{"what": "Ar", "through": "the top", "clear_after_fs": 80, "kinetic_energy_far_away_eV": 30.14, "degrees_from_the_normal": 35, "turned_by_degrees": 91, "cost_of_the_rest_of_its_way_when_taken_out_eV": 0.02}], "greatest_kinetic_energy_of_one_of_the_slab's_atoms_eV": {"Mo": {"in_the_trajectory": 11.56, "from_a_head-on_collision_of_two_free_atoms": 41.51}}, "where_the_energy_is_at_the_end_eV": {"the_motion_of_all_that_left": 30.14, "the_motion_of_all_that_stayed": 3.12, "potential_energy": 5.48, "taken_up_by_friction": 11.39, "lost_by_the_total's_error": -0.13}, "some_steps": {"columns": ["fs", "the projectile's depth, Å", "its kinetic energy, eV", "its nearest atom, Å", "the slab's kinetic energy, eV", "the potential energy, eV"], "rows": [[0.8, -4.03, 50.03, "Mo 4.22", 0.0, -0.03], [5.0, -3.66, 50.02, "Mo 3.74", 0.0, -0.02], [9.2, -3.29, 49.98, "Mo 3.31", 0.0, -0.01], [13.4, -2.91, 49.87, "Mo 2.96", 0.0, 0.09], [17.6, -2.54, 49.55, "Mo 2.73", 0.0, 0.41], [21.8, -2.17, 48.94, "Mo 2.64", 0.0, 1.03], [26.0, -1.81, 47.79, "Mo 2.32", 0.02, 2.17], [30.4, -1.47, 42.96, "Mo 1.84", 0.15, 6.84], [40.1, -1.1, 34.95, "Mo 1.86", 5.91, 9.0], [45.5, -1.16, 22.02, "Mo 1.53", 9.17, 18.9], [51.7, -1.59, 27.1, "Mo 1.94", 16.42, 6.34], [68.1, -3.19, 30.13, "Mo 3.90", 9.42, 10.3], [78.8, -4.26, 30.16, "Mo 4.55", 7.99, 11.09], [121.4, null, null, null, 3.79, 11.9], [289.4, null, null, null, 4.32, 4.73]]}}, "the_hardest_collision": {"about": "The step with the greatest force on the projectile, before anything had left. Its potential energy counts from the slab at rest and the projectile far away, and is a single point in each method on r²SCAN's structures. ", "fs": 45.5, "depth_Å": -1.16, "nearest_atom": "Mo", "distance_Å": 1.53, "r²SCAN_force_eV_per_Å": 62.9, "the_projectile's_kinetic_energy_eV": 22.02, "potential_energy_eV": {"r²SCAN": 18.9, "r²SCAN+rVV10": 18.68, "PBEsol": 17.8, "RPBE": 19.6}, "the_methods'_spread": "1.80 eV, which is 4% of the impact's energy"}, "starting_structure": {"about": "36 atoms at and beneath the first contact, relaxed in r²SCAN. All places are in Cartesian Å, with x and y from the aim, and z from the host's top. The line of flight crosses x = y = 0 at z = 2.00.", "cell": [[8.532, -10.725, 0.0], [13.745, 4.022, 0.0], [0.0, 0.0, 22.8]], "atoms": ["Mo -1.17 -1.28 0.00", "Mo -0.69 1.40 0.00", "Mo -3.54 0.06 0.00", "Mo 1.20 -2.62 0.00", "Mo 1.67 0.06 0.00", "Mo -1.64 -3.96 0.00", "Mo -4.01 -2.62 0.00", "Mo -3.06 2.74 0.00", "Mo 0.73 -5.30 0.00", "Mo 2.15 2.74 0.00", "Mo -0.22 4.08 0.00", "Mo -6.38 -1.28 0.00", "Mo -5.91 1.40 0.00", "Mo 4.04 -1.28 0.00", "Mo -4.49 -5.30 0.00", "Mo 0.25 -0.61 -2.12", "Mo -2.59 -1.95 -2.12", "Mo -2.12 0.73 -2.12", "Mo -0.22 -3.29 -2.12", "Mo 0.73 2.07 -2.12", "Mo -4.96 -0.61 -2.12", "Mo 2.62 -1.95 -2.12", "Mo -3.07 -4.63 -2.12", "Mo -1.64 3.41 -2.12", "Mo -4.49 2.07 -2.12", "Mo 3.10 0.73 -2.12", "Mo -5.43 -3.29 -2.12", "Mo 2.15 -4.63 -2.12", "Mo -0.70 -5.97 -2.12", "Mo -1.17 -1.28 -4.37", "Mo -0.70 1.40 -4.37", "Mo -3.54 0.06 -4.37", "Mo 1.20 -2.62 -4.37", "Mo 1.67 0.06 -4.37", "Mo -1.64 -3.96 -4.37", "Mo -4.01 -2.62 -4.37"]}, "run_times": ["r²SCAN relaxation in VASP, 2 runs (130 atoms): 4,029 to 4,378 s each on 32 vCPUs (AMD EPYC).", "single points of a free atom or molecule in VASP, in several spin states (r²SCAN) (1 atoms): 32 s on 16 vCPUs (AMD EPYC).", "a leg of a r²SCAN trajectory in VASP, 4 runs (131 atoms): 2,014 to 12,253 s each on 32 vCPUs (AMD EPYC, Intel Xeon).", "single points in VASP (r²SCAN, r²SCAN+rVV10, PBEsol, RPBE), 2 runs (130 to 131 atoms): 1,827 to 2,795 s each on 32 vCPUs (AMD EPYC, Intel Xeon).", "single points of a free atom or molecule in VASP, in several spin states (r²SCAN, r²SCAN+rVV10, PBEsol, RPBE) (1 atoms): 54 s on 16 vCPUs (AMD EPYC).", "r²SCAN single point in VASP, with Bader's charges by critic2 (130 atoms): 1,314 s on 32 vCPUs (AMD EPYC)."]}